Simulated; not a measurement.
{"formula": "LiLa2TaO6", "space_group": "P2_1/c", "property": "phonon spectrum", "method": {"name": "harmonic phonons by finite displacements in r²SCAN", "program": "The DFT code for the forces and phonopy 4.13 for the interpolation, with our own scripts for the force constants and sums", "known_error": "In our tests of r²SCAN on insulators without moments, the highest optical frequency at Γ, without any longitudinal shift, was typically 1.3% from the measured one (91 crystals) and the entropy at 298 K 1.2% (62), with nine in ten within about 6 and 4%, but one soft polar mode was 30% too low."}, "notes": ["The force constants are from frozen waves at 8 distinct wavevectors, on a superlattice that is at least 11 Å across.", "The LO–TO splitting is from Born charges and ε∞ found by perturbation theory with r²SCAN.", "The sums over the modes are given whether or not the crystal survives to each temperature, and leave out anharmonicity and thermal expansion.", "An instability between the calculated wavevectors could be missed, as could a weak one to a uniform strain.", "The Debye temperature is that of a Debye spectrum with the same mean frequency, and can lie far from the usual one, which rests on the sound waves.", "The dispersion's lines are in the reciprocal axes of the conventional cell, and run from Γ up to the wave that doubles the primitive cell. A point with * is interpolated, which is least sure for the lowest branches, and can make a real mode imaginary. At ζ = 0 the longitudinal modes have their shift for that direction.", "Wavevectors q are in the reciprocal axes of the conventional cell.", "The values leave out spin–orbit coupling.", "The remaining notes are on the crystal's structure and ground state.", "In a wide-gap oxide of Ti, V, Nb, Ta, Mo or W, the gap in r²SCAN is typically 0 to 15% below the measured edge of absorption, by our tests."], "structure": {"cell": {"a": 5.625, "b": 5.774, "c": 9.723, "beta": 125.03}, "sites": [["Li", "2a", 0, 0, 0], ["La", "4e", 0.2378, 0.0498, 0.7481], ["Ta", "2d", 0.5, 0, 0.5], ["O", "4e", 0.1684, 0.1905, 0.454], ["O", "4e", 0.26, 0.7163, 0.4478], ["O", "4e", 0.354, 0.0313, 0.2602]], "relaxed_in": "r²SCAN", "starting_structure": "a calculated one from the Open Quantum Materials Database"}, "values": {"has_imaginary_modes": false, "highest_frequency_cm-1": 740, "optical_frequencies_at_gamma_cm-1": [64, 79, 85, 98, 104, 117, 129, 135, 138, 140, 141, 150, 157, 160, 167, 170, 195, 214, 226, 229, 235, 243, 243, 248, 264, 270, 271, 276, 281, 288, 294, 310, 315, 333, 333, 344, 367, 383, 399, 420, 431, 431, 445, 451, 481, 518, 525, 531, 536, 540, 546, 551, 560, 591, 617, 736, 737], "frequencies_at_zone_boundary_cm-1": {"q = (0, 1/2, 1/2)": [54, 54, 63, 63, 78, 78, 88, 88, 102, 102, 139, 139, 145, 145, 156, 156, 164, 164, 181, 181, 206, 206, 244, 244, 250, 250, 267, 267, 287, 287, 304, 304, 312, 312, 330, 330, 349, 349, 355, 355, 401, 401, 420, 420, 444, 444, 488, 488, 498, 498, 516, 516, 570, 570, 588, 588, 629, 629, 736, 736], "q = (1/2, 1/2, 1/2)": [54, 54, 71, 71, 78, 78, 89, 89, 99, 99, 134, 134, 145, 145, 149, 149, 162, 162, 193, 193, 227, 227, 232, 232, 237, 237, 258, 258, 274, 274, 282, 282, 293, 293, 315, 315, 367, 367, 381, 381, 394, 394, 410, 410, 451, 451, 475, 475, 530, 530, 536, 536, 564, 564, 595, 595, 616, 616, 737, 737], "q = (0, 1/2, 0)": [55, 55, 65, 65, 88, 88, 98, 98, 107, 107, 117, 117, 144, 144, 162, 162, 164, 164, 184, 184, 212, 212, 239, 239, 248, 248, 268, 268, 283, 283, 300, 300, 312, 312, 331, 331, 340, 340, 372, 372, 401, 401, 406, 406, 456, 456, 472, 472, 518, 518, 529, 529, 560, 560, 583, 583, 630, 630, 736, 736], "q = (0, 0, 1/2)": [56, 56, 61, 61, 88, 88, 105, 105, 109, 109, 118, 118, 142, 142, 155, 155, 176, 176, 189, 189, 209, 209, 240, 240, 248, 248, 256, 256, 279, 279, 287, 287, 291, 291, 321, 321, 354, 354, 356, 356, 410, 410, 428, 428, 458, 458, 470, 470, 523, 523, 536, 536, 550, 550, 568, 568, 638, 638, 737, 737], "q = (1/2, 0, 0)": [57, 63, 64, 70, 87, 88, 98, 100, 102, 108, 114, 134, 142, 146, 151, 152, 162, 164, 167, 175, 204, 212, 235, 238, 248, 248, 248, 263, 267, 286, 294, 302, 312, 318, 330, 344, 349, 351, 354, 355, 387, 388, 414, 435, 436, 450, 486, 499, 503, 506, 521, 527, 556, 573, 586, 596, 619, 632, 739, 739], "q = (1/2, 0, 1/2)": [62, 62, 65, 65, 90, 90, 95, 95, 107, 107, 126, 126, 147, 147, 154, 154, 158, 158, 179, 179, 210, 210, 237, 237, 249, 249, 251, 251, 270, 270, 298, 298, 316, 316, 321, 321, 343, 343, 383, 383, 387, 387, 412, 412, 457, 457, 472, 472, 505, 505, 557, 557, 561, 561, 578, 578, 628, 628, 738, 738], "q = (1/2, 1/2, 0)": [65, 65, 73, 73, 81, 81, 88, 88, 93, 93, 122, 122, 154, 154, 156, 156, 167, 167, 185, 185, 211, 211, 233, 233, 243, 243, 258, 258, 270, 270, 283, 283, 303, 303, 350, 350, 351, 351, 375, 375, 397, 397, 409, 409, 456, 456, 462, 462, 518, 518, 543, 543, 569, 569, 589, 589, 617, 617, 737, 737]}, "dispersion_cm-1": {"(ζ, 0, 0)": {"ζ = 0": [0, 0, 0, 64, 80, 85, 98, 104, 117, 129, 135, 138, 141, 150, 151, 160, 167, 170, 179, 195, 214, 226, 229, 235, 243, 243, 261, 270, 270, 276, 280, 281, 294, 308, 310, 325, 333, 343, 367, 383, 399, 420, 431, 431, 445, 451, 481, 491, 518, 525, 531, 538, 540, 546, 560, 591, 617, 656, 736, 737], "ζ = 1/4*": [47, 55, 67, 71, 78, 84, 93, 108, 111, 115, 119, 128, 141, 148, 149, 159, 162, 164, 179, 186, 210, 211, 238, 248, 251, 251, 255, 264, 265, 277, 281, 294, 303, 308, 317, 318, 342, 351, 373, 378, 395, 396, 417, 421, 451, 460, 477, 491, 505, 516, 531, 549, 556, 560, 562, 575, 626, 648, 735, 739], "ζ = 1/2": [57, 63, 64, 70, 87, 88, 98, 100, 102, 108, 114, 134, 142, 146, 151, 152, 162, 164, 167, 175, 204, 212, 235, 238, 248, 248, 248, 263, 267, 286, 294, 302, 312, 318, 330, 344, 349, 351, 354, 355, 387, 388, 414, 435, 436, 450, 486, 499, 503, 506, 521, 527, 556, 573, 586, 596, 619, 632, 739, 739]}, "(0, ζ, 0)": {"ζ = 0": [0, 0, 0, 65, 79, 86, 98, 104, 117, 129, 135, 140, 140, 141, 157, 159, 160, 170, 183, 195, 214, 226, 230, 243, 243, 248, 251, 264, 271, 276, 278, 288, 294, 306, 315, 332, 333, 344, 367, 367, 399, 420, 431, 431, 442, 451, 481, 482, 518, 531, 536, 540, 546, 551, 560, 585, 617, 648, 736, 737], "ζ = 1/4*": [35, 46, 50, 64, 81, 84, 96, 104, 114, 118, 118, 135, 143, 146, 155, 159, 162, 177, 177, 190, 208, 223, 233, 238, 249, 254, 262, 262, 273, 274, 282, 305, 310, 311, 317, 331, 338, 353, 359, 365, 398, 412, 416, 423, 448, 456, 477, 479, 521, 523, 529, 534, 544, 560, 579, 584, 619, 642, 735, 738], "ζ = 1/2": [55, 55, 65, 65, 88, 88, 98, 98, 107, 107, 117, 117, 144, 144, 162, 162, 164, 164, 184, 184, 212, 212, 239, 239, 248, 248, 268, 268, 283, 283, 300, 300, 312, 312, 331, 331, 340, 340, 372, 372, 401, 401, 406, 406, 456, 456, 472, 472, 518, 518, 529, 529, 560, 560, 583, 583, 630, 630, 736, 736]}, "(0, 0, ζ)": {"ζ = 0": [0, 0, 0, 64, 79, 85, 98, 104, 117, 129, 138, 138, 141, 150, 155, 160, 167, 170, 177, 195, 214, 226, 229, 235, 243, 243, 249, 266, 270, 276, 281, 286, 294, 304, 310, 333, 333, 342, 367, 383, 399, 420, 431, 431, 445, 445, 478, 481, 523, 525, 531, 540, 543, 546, 560, 591, 617, 652, 736, 737], "ζ = 1/4*": [32, 34, 49, 65, 76, 91, 100, 102, 113, 122, 126, 135, 139, 148, 153, 156, 169, 178, 181, 193, 209, 219, 236, 240, 242, 247, 251, 265, 276, 277, 282, 284, 291, 301, 312, 333, 341, 342, 365, 372, 404, 416, 429, 430, 449, 453, 473, 478, 523, 524, 533, 539, 544, 554, 557, 583, 625, 648, 736, 737], "ζ = 1/2": [56, 56, 61, 61, 88, 88, 105, 105, 109, 109, 118, 118, 142, 142, 155, 155, 176, 176, 189, 189, 209, 209, 240, 240, 248, 248, 256, 256, 279, 279, 287, 287, 291, 291, 321, 321, 354, 354, 356, 356, 410, 410, 428, 428, 458, 458, 470, 470, 523, 523, 536, 536, 550, 550, 568, 568, 638, 638, 737, 737]}}, "density_of_states": {"bin_width_cm-1": 40, "percent_of_modes": [0, 7, 10, 9, 7, 6, 11, 8, 6, 5, 5, 6, 3, 5, 5, 3, 1, 0, 3]}, "mean_frequency_cm-1": 312, "mean_frequency_by_element_cm-1": {"Li": 302, "La": 128, "Ta": 177, "O": 397}, "debye_temperature_of_the_mean_frequency_K": 598, "widest_gap_cm-1": 77, "branch_groups": [{"branches": 56, "range_cm-1": [0, 596], "kinetic_energy_percent": {"O": 57, "La": 21, "Li": 11, "Ta": 11}}, {"branches": 2, "range_cm-1": [614, 658], "kinetic_energy_percent": {"O": 92}}, {"branches": 2, "range_cm-1": [735, 740], "kinetic_energy_percent": {"O": 99}}], "zero_point_energy_meV_per_atom": 58.0, "vibrational_free_energy_meV_per_atom": {"50 K": 58, "100 K": 56, "200 K": 44, "298 K": 25, "600 K": -73, "1000 K": -259}, "vibrational_entropy_J_per_K_mol_atoms": {"50 K": 2.0, "100 K": 6.4, "200 K": 15.4, "298 K": 22.7, "600 K": 38.2, "1000 K": 50.5}, "isochoric_heat_capacity_J_per_K_mol_atoms": {"50 K": 3.9, "100 K": 9.3, "200 K": 16.6, "298 K": 20.1, "600 K": 23.5, "1000 K": 24.4}, "isochoric_specific_heat_at_298_K_J_per_g_K": 0.358, "mean_on_site_force_constant_N_per_m": {"Li": 40, "La": 185, "Ta": 507, "O": 175}, "rms_displacement_along_one_axis_at_298_K_Å": {"Li": 0.135, "La": 0.081, "Ta": 0.067, "O": 0.091}, "rms_displacement_along_one_axis_at_0_K_Å": {"Li": 0.094, "La": 0.035, "Ta": 0.028, "O": 0.059}, "rms_displacement_by_axis_at_298_K_Å": {"Li": {"a": 0.139, "b": 0.14, "c": 0.126}, "La": {"a": 0.082, "b": 0.082, "c": 0.079}, "Ta": {"a": 0.066, "b": 0.068, "c": 0.065}, "O": {"a": 0.09, "b": 0.092, "c": 0.09}}}, "ground_state": {"method": "r²SCAN", "program": "dft", "energy_above_hull_meV_per_atom": 3, "magnetic_order": "none"}, "notes_on_the_results": {"notes": ["The optical frequencies at Γ are without the shift of the longitudinal modes, which takes none above the highest.", "The zone's boundary is listed only where a wave doubles the cell. The softest mode there has 48% of its kinetic energy on La, 38% on Ta and 14% on O. Ta moves furthest."]}, "run_times": {"this_property": ["r²SCAN single point, 37 runs (20 atoms, 32 k-points): 16 to 22 s each on 4 vCPUs (AMD EPYC), summing to 12 min.", "r²SCAN single point, 109 runs (40 atoms, 16 k-points): 11 to 19 s each on 16 vCPUs (AMD EPYC), summing to 25 min.", "r²SCAN DFPT permittivity and Born charges with their ground state (20 atoms, 36 k-points, further k-points of its own for the field's response): 17 s on 16 vCPUs (AMD EPYC).", "phonopy, phonon spectrum and thermal properties from given force constants (20 atoms): 6 s on 4 vCPUs (AMD EPYC).", "phonopy, phonon density of states from given force constants (20 atoms): 3 s on 4 vCPUs (AMD EPYC).", "phonopy, phonon dispersion from given force constants (20 atoms): 2 s on 4 vCPUs (AMD EPYC).", "Together these used 7.7 vCPU-hours."]}}